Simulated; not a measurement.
{"fragment": "MoCl4", "formula": "MoCl4", "covered_by": "H*, 9 in the cell, or 7.3 a nm²", "face": "tetragonal MoSi₂(112)", "about": "Part of a network of reactions for the thermal atomic layer deposition of MoSi2 on itself. The slab was cut from the crystal at rev-vdW-DF2's lattice (a = 3.215, c = 7.867 Å), and is 8.3 Å thick, with its lowest 57% of atoms held and Si outermost. In rev-vdW-DF2 it had the lowest surface energy of 19 endings of 9 low-index faces that aren't polar, each in its smallest cell, at chemical potentials midway between those of the film's equilibria with its two neighbouring solids. In rev-vdW-DF2's tests of this slab with Cl, CO and an adatom, a finer k-mesh than the energies' moved an energy of adsorption by up to 0.02 eV (1.8%), a wider cell (where the site was the same) by 0.03 eV (2.3%), and more held layers by 0.09 eV (7.4%), where the percentages are of those energies' mean size. Its outer atoms shift off their symmetric places, in patterns that lie within 0.02 eV a cell of one another. The film is taken to be this form of the crystal, though it may grow in another, or be amorphous.", "method": "Plane-wave PAW DFT in our DFT code. rev-vdW-DF2 made the structures and vibrations, from starts that learned potentials proposed, and r²SCAN+rVV10, optB88-vdW and RPBE are single points on those structures. optB88-vdW is close kin to rev-vdW-DF2, so their agreement shows little. RPBE has no dispersion, so it binds large fragments too weakly, to the slab and to each other. A star marks what is adsorbed. Energies are electronic, with no zero-point energy unless they say so. PET-MAD ran with D3 dispersion. The slab is Mo24Si60, with its lowest 48 atoms held, in a cell of 1.24 nm² by 27.5 Å, with a dipole correction. Its k-mesh is 2×2 shifted for structures and 3×3 for energies, which are extrapolated from a Gaussian smearing of 0.2 eV. Each energy had a search for lower electronic states. rev-vdW-DF2's also tested for a magnet, and the other methods have spin only where it found one. In a bond or a structure the slab's atoms are marked (s) and the layer's (l), and z is from the slab's highest atom under the layer alone. Atoms count as bonded within 1.22 times the sum of their covalent radii plus 0.1 Å, and hollows of different stacking aren't told apart. Wavenumbers are with the slab held still, so by the reduced mass the stretch of a bond to one of its atoms is too low, by up to about half where that atom is much the lighter. The layer is held still too, so the stretch of a heavy atom's bond to one of its light atoms can be several times too low. The layer's copies are spectators, and whatever the equation names is added to them. Every structure has that same count, which stay whole on the slab but are arranged anew, and its energy is taken against the layer alone, as its own search arranged it, which needn't be the lowest way. What is added can squeeze the spectators into the rest of a small cell, which can cost more than on a wide face at this coverage. Only a metal atom that is added, bare or in a complex, may bond to spectators, and not if one of its ligands is their like. Any other bond to one counts as another species, and so as another step. Whether such a layer would form, or last at a process's temperature, isn't tested here.", "the_layer_alone_in_rev-vdW-DF2": {"copies_by_their_bonds": {"H to 1 Si": 6, "H to 1 Mo and 1 Si": 3}}, "known_errors": ["Against 9 binding energies of H, O and small molecules on Ru, Rh and Ir, derived from measurements, the mean absolute error was 0.33 eV (29% of the mean size) in rev-vdW-DF2, 0.49 (43%) in r²SCAN+rVV10, 0.33 (29%) in optB88-vdW and 0.29 (25%) in RPBE. In rev-vdW-DF2, all of them were too strong. RPBE's error is mostly that of NH₃ and two alkanes, which it binds too weakly or not at all. In rev-vdW-DF2, 7 differences between them of over 0.2 eV (0.61 on average) were 25% off, and 100% had the right sign. So rev-vdW-DF2 missed our pass mark (0.2 eV and 25%, with differences under 50% off and 85% right in sign). Trends between faces are barely tested. No measured case had a halogen, a precursor or a large ligand, or was on Mo or a compound.", "In all 26 whole reactions that were checked against tabulated enthalpies (of metal halides, carbonyls and RuO₄), all four methods put the way from the gaseous precursor to the film too far uphill, by a mean 1.6 to 1.9 eV a molecule (47% to 57% of the mean size). Their spread doesn't show this error, and how it's shared among the steps is unknown.", "That check is of clean faces. Among spectators only two values were checked, water's binding among O on Ru and CO's barrier to burning among O on Rh (with 0.44 of a layer, against the measured 0.5), and the mean absolute error was 0.18 eV (20% of the mean size) in rev-vdW-DF2, 0.33 (37%) in r²SCAN+rVV10, 0.18 (21%) in optB88-vdW and 0.27 (30%) in RPBE. These are too few for a pass.", "A lower arrangement may exist. A fragment that is no step's reactant has seldom had such a start.", "Of 161 random states and tops on covered faces, a search twice as long from another seed found one lower by over 0.1 eV for 29 (18%), by 1.12 eV at most, and only a higher one for 25. It found one for 1 of the 2 that had none.", "In 14 random cases with no spin in the narrower cells, VASP's r²SCAN+rVV10 gave the saddles' heights over their two ends within 0.008 eV of this program's on average (1.0% of their mean size), and 0.04 eV at worst."], "search": "The learned potential PET-MAD relaxed 56 starts, and then 48 changes to the lowest. The starts brought the free molecule down onto the layer or into a hole in it, or took its poses from the clean face, so a lower form may lie behind a barrier. Some were set aside, as it broke up (3 starts); one of the slab's atoms left its site (2 starts). Another learned potential relaxed the lowest again. DFT relaxed 6 of the proposed structures.", "reaction": "MoCl4(g) → MoCl4*", "its_energy_eV": {"covered": {"rev-vdW-DF2": -2.12, "r²SCAN+rVV10": -2.11, "optB88-vdW": -2.01, "RPBE": -0.37, "range": "1.75 eV, 106% of their mean size (0.11 eV without RPBE)", "signs": "agree"}, "clean": {"rev-vdW-DF2": -2.7, "r²SCAN+rVV10": -2.71, "optB88-vdW": -2.69, "RPBE": -1.16}}, "rise_from_the_clean_face_eV": {"rev-vdW-DF2": 0.58, "r²SCAN+rVV10": 0.6, "optB88-vdW": 0.67, "RPBE": 0.79, "range": "0.21 eV, 32% of their mean size (0.09 eV without RPBE)", "signs": "agree"}, "entrance": "PET-MAD pressed the molecule through the layer onto the slab and lifted it off in several ways, and DFT relaxed only the highest point of the lowest one or two, with the height of its centre held and springs that keep its bonds from stretching far, which can raise it. A point whose layer then moved by over 0.8 Å is passed over, so the easiest way in may be lower. It lay 3.8 Å from the slab, and at -0.33 eV against the free molecule in rev-vdW-DF2. So no clear barrier over the gas was seen, but the potential may hide one further in. The layer moved by up to 0.3 Å in that relaxation, so a point further in may lie higher.", "in_rev-vdW-DF2": {"bonded": "Mo to 2 Si; Cl to 1 Si (×2)", "bonded_on_the_clean_face": "Mo to 1 Mo and 2 Si; Cl to 1 Si (×3)", "bonds_to_the_slab_Å": {"Mo1–Si(s)": [2.44, 2.49], "Cl2–Si(s)": [2.22], "Cl5–Si(s)": [2.33]}, "own_bonds_Å": {"Mo1–Cl2": 2.58, "Mo1–Cl3": 2.3, "Mo1–Cl4": 2.33, "Mo1–Cl5": 2.48}, "bader_charge_e": -1.13, "bader_charges_e": {"Mo1": 1.11, "Cl2": -0.65, "Cl3": -0.51, "Cl4": -0.52, "Cl5": -0.58}, "work_function_eV": {"the_layer_alone": 4.85, "with_it": 5.26}, "moment_of_the_cell_μB": 0.98, "to_the_nearest_spectators_Å": ["Cl4–H(l) 2.69", "Cl2–H(l) 2.77", "Cl2–H(l) 2.84"], "structure_Å": "Mo1 0.00 0.00 1.64; Cl2 1.85 -1.76 1.99; Cl3 -1.43 -1.38 2.80; Cl4 1.79 1.40 2.15; Cl5 -1.46 1.93 2.16; Si(s) -0.06 -0.97 -0.60; Si(s) -0.78 1.64 -0.05; Si(s) 2.57 -1.81 -0.11; H(l) 0.44 2.94 0.41; H(l) 3.78 -0.52 0.43; H(l) 0.26 -3.44 0.34"}, "doubts": ["Some of these results are doubtful; see the notes after them."], "notes_on_the_results": {"doubts": ["On PET-MAD 25 of 112 starts of MoCl4* on the clean face broke up, so it may split as it lands. Its state is only the lowest that stayed whole."]}, "run_times": ["a search for a fragment's layers with the learned potential PET-MAD (113 atoms): 2,880 s on 16 vCPUs (AMD EPYC).", "anneals by molecular dynamics, and relaxations with a learned potential, and not DFT (93 atoms): 134 s on one shared H100.", "relaxations with a learned potential, and not DFT, 2 runs (93 to 98 atoms): 2 s each on one shared H100.", "rev-vdW-DF2 relaxation of a slab in our DFT code, 10 runs (93 to 98 atoms): 46 to 451 s each on 16 vCPUs (AMD EPYC, Intel Xeon).", "rev-vdW-DF2 single point on a slab in our DFT code, with a search for lower electronic states, 5 runs (93 to 98 atoms): 30 to 756 s each on 16 vCPUs (AMD EPYC, Intel Xeon).", "a search for a fragment's poses with the learned potential PET-MAD (89 atoms): 1,670 s on 16 vCPUs (AMD EPYC).", "a search for a fragment's poses among spectators with the learned potential PET-MAD (98 atoms): 719 s on 16 vCPUs (Intel Xeon).", "r²SCAN+rVV10 single point on a slab in our DFT code, with a search for lower electronic states, 3 runs (93 to 98 atoms): 132 to 602 s each on 16 vCPUs (AMD EPYC).", "optB88-vdW single point on a slab in our DFT code, with a search for lower electronic states, 3 runs (93 to 98 atoms): 60 to 394 s each on 16 vCPUs (AMD EPYC, Intel Xeon).", "RPBE single point on a slab in our DFT code, with a search for lower electronic states, 3 runs (93 to 98 atoms): 64 to 179 s each on 16 vCPUs (AMD EPYC, Intel Xeon).", "rev-vdW-DF2 force constants of an adsorbate by finite differences in our DFT code (98 atoms): 2,008 s on 16 vCPUs (Intel Xeon).", "rev-vdW-DF2 relaxation with a molecule's height held in our DFT code, with the learned potential PET-MAD choosing the steps, 2 runs (98 atoms): 251 to 340 s each on 16 vCPUs (Intel Xeon)."]}